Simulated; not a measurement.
{"formula": "YAgCr2O8", "space_group": "I-4", "property": "dielectric response", "method": {"name": "r²SCAN perturbation theory, at 0 K", "program": "dft", "known_error": "In our tests against measurements, in r²SCAN, electronic permittivities over 5, in transition metals' compounds, were typically 16% too high (12 crystals), and static ones under 20 in those compounds were 13% off (10, mostly measured at room temperature)."}, "notes": ["In our tests on crystals that have gaps under 1.5 eV and no Pb or Bi, the electronic permittivity was up to 40% off.", "The indices and the reflectance, at normal incidence, hold well below the gap and above the vibrations, and the polarisability is by Clausius and Mossotti's relation. A single permittivity is a mean over directions, and the single index and the reflectance follow from the mean electronic permittivity. The principal indices are listed lowest first, and the birefringence is their spread.", "Tensors have x along a and y in the plane of a and b, and a Born tensor is that of the atom at its site's listed position, with a row for each direction of the field. An element's sites are numbered in the structure's order.", "The listed frequencies are harmonic, at Γ and transverse, with each degenerate set given once. Stability away from Γ wasn't calculated.", "The static permittivity is for a cell that keeps its shape, so it leaves out any part from a piezoelectric strain.", "The remaining notes are on the crystal's structure and ground state.", "The gap in r²SCAN is typically 20 to 30% too narrow, by our tests."], "caution": "Some of these results are doubtful; see the notes after them.", "structure": {"cell": {"a": 5.024, "c": 11.407}, "sites": [["Ag", "2a", 0, 0, 0], ["Y", "2c", 0, 0.5, 0.25], ["Cr", "2b", 0, 0, 0.5], ["Cr", "2d", 0, 0.5, 0.75], ["O", "8g", 0.12, 0.2427, 0.4178], ["O", "8g", 0.1363, 0.7453, 0.8254]], "relaxed_in": "r²SCAN", "starting_structure": "a calculated one, made by putting other elements into a structure from the Materials Project or the Crystallography Open Database and relaxing it with the learned potential PET-OMat"}, "values": {"static_permittivity": 14.5, "electronic_permittivity": 5.7, "ionic_permittivity": 8.83, "refractive_index": 2.39, "principal_refractive_indices": [2.323, 2.418, 2.418], "birefringence": 0.095, "reflectance_below_the_gap": 0.168, "electronic_polarisability_Å3_per_formula_unit": 21.0, "static_permittivity_tensor": [[15.8, 0, 0], [0, 15.8, 0], [0, 0, 12.0]], "electronic_permittivity_tensor": [[5.85, 0, 0], [0, 5.85, 0], [0, 0, 5.4]], "born_charges_e": [{"site": "Ag", "mean": 1.15, "tensor": [[1.24, 0.05, 0], [-0.05, 1.24, 0], [0, 0, 0.97]]}, {"site": "Y", "mean": 4.92, "tensor": [[5.04, 0.17, 0], [-0.17, 5.04, 0], [0, 0, 4.67]]}, {"site": "Cr1", "mean": 3.85, "tensor": [[3.61, -0.01, 0], [0.01, 3.61, 0], [0, 0, 4.32]]}, {"site": "Cr2", "mean": 4.02, "tensor": [[4.4, -0.33, 0], [0.33, 4.4, 0], [0, 0, 3.27]]}, {"site": "O1", "mean": -1.76, "tensor": [[-1.01, -0.72, 0.68], [-0.58, -2.2, 1.32], [0.45, 1.29, -2.06]]}, {"site": "O2", "mean": -1.73, "tensor": [[-1.5, -1.05, -0.48], [-1.25, -2.43, -0.61], [-0.54, -0.75, -1.24]]}], "infrared_active_frequencies_cm-1": [90, 108, 141, 155, 156, 191, 192, 249, 319, 355, 367, 407, 432, 449, 835, 842, 858, 907], "permittivity_that_each_adds": [0.22, 0.03, 3.09, 0.72, 0.96, 0.72, 1.24, 0.38, 0.08, 0.03, 0.06, 0.0, 0.06, 0.01, 0.38, 0.09, 0.76, 0.01], "other_optical_frequencies_cm-1": [203, 285, 354, 423, 861, 880], "highest_polar_longitudinal_frequency_cm-1": 949}, "ground_state": {"method": "r²SCAN", "program": "dft", "energy_above_hull_meV_per_atom": 7, "magnetic_order": "none"}, "notes_on_the_results": {"notes": ["The k-mesh may be coarse for the vibrations. It wasn't refined further, since a small error in their forces would change the static permittivity by under 4%.", "Of the 8.83 that the ions add to the mean permittivity, 3.09 comes from the vibration at 141 cm⁻¹ (kinetic energy 61% O and 35% Y), 1.24 from that at 192 cm⁻¹ (61% O, 20% Y and 19% Cr) and 0.96 from that at 156 cm⁻¹ (37% Y, 34% Cr and 24% O). The lowest vibration that adds 0.1 or more is at 90 cm⁻¹ (69% Ag, 13% Y and 12% O), and adds 0.22. The polar vibrations' mean frequency, weighted by what each adds and taken over inverse squares, is 167 cm⁻¹.", "The lowest optical vibration's kinetic energy is 69% Ag, 13% Y and 12% O, and the highest one's 67% O and 33% Cr."]}, "run_times": {"this_property": ["r²SCAN DFPT Γ-point phonons, permittivity and Born charges with their ground state (12 atoms, 128 k-points, further k-points of its own for the field's response): 97 s on 4 vCPUs (AMD EPYC 9R45)."]}}